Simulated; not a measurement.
{"formula": "Ti3VTe8", "space_group": "R-3m", "property": "Bader charges", "method": {"name": "r²SCAN+rVV10, with Bader's analysis of the density", "program": "our DFT code", "known_error": "In our tests on over 100 crystals, our DFT code's and VASP's mean charges of an element differed by 0.01 e in the median, and by about 0.3 e at most, in perchlorates, where our DFT code's match a calculation with all the electrons."}, "notes": ["A Bader charge is not an oxidation state: in a salt it's usually smaller, and in an alloy it also counts how the atoms share the space.", "Our own script averages the atoms' charges, and gives any maximum of the density on a bond between two like atoms of a non-metal or metalloid to those atoms.", "Electrons between the atoms, as in an electride, count as an atom's unless the density has a maximum there.", "The values leave out spin–orbit coupling.", "The remaining notes are on the crystal's structure and ground state.", "r²SCAN+rVV10 can give a metal moments that are too large, or that the real one lacks, and can choose the wrong order."], "caution": "The crystal's structure or ground state is in some doubt; see the notes after the results.", "structure": {"cell": {"a": 7.47, "c": 20.783}, "sites": [["Ti", "9d", 0.5, 0, 0.5], ["V", "3b", 0, 0, 0.5], ["Te", "6c", 0, 0, 0.2499], ["Te", "18h", 0.1658, 0.8342, 0.5824]], "relaxed_in": "r²SCAN+rVV10", "starting_structure": "a calculated one from the Alexandria database"}, "values": {"mean_charges_e": {"Ti": 1.48, "V": 1.15, "Te": -0.7}, "mean_basin_volumes_Å3": {"Ti": 10.8, "V": 11.7, "Te": 36.3}}, "ground_state": {"method": "r²SCAN+rVV10", "program": "our DFT code", "energy_above_hull_meV_per_atom": 37, "magnetic_order": "ferromagnetic", "kind_of_order_is_decided_in_this_method": false}, "notes_on_the_results": {"notes": ["The remaining notes are on the crystal's structure and ground state.", "The crystal's relaxation began in space group C2/m with 12 atoms in the primitive cell, and ended within 0.03 Å of the higher symmetry of space group R-3m.", "The magnetic order is undecided, since the lowest states are too close to rank with confidence."]}, "run_times": {"this_property": ["Our DFT code, r²SCAN+rVV10 single point with Bader charges (12 atoms, 288 k-points, spin-polarised): 11 min on 16 vCPUs (AMD EPYC)."]}}